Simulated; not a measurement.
{"series": "Sharp joins with B20 RhSi(001)", "what_changes": "the other conductor, and with it the match of the lattices", "about": "These values are gathered from the members' own records, and the series may have further members that aren't given here. A pair of members is compared in the methods that have both. The methods disagree on it if two put it in opposite orders, each by more than any stated margin, and it's otherwise too close to tell if one is within that margin. Signs are counted likewise. A percentage is null where the mean size is within the margin. Agreement between methods doesn't show that they're right.", "quantities": [{"quantity": "the specific resistance at 300 K, in fΩ m²", "methods_and_checks": ["Landauer transmission at zero bias between perfect leads, by plane-wave DFT, with every method on one structure. The value is 1/G − (1/G₁ + 1/G₂)/2, where G₁ and G₂ are the ballistic conductances of the two leads alone. This method missed its lab check. On sharp joins of 27 pairs of elemental metals, the main method differed from the resistances measured in cold, mostly sputtered multilayers by a factor of 1.8 on average, with 16 too high, and several off by over threefold. A magnet counted by a quarter of the sum of its two spins' resistances. Without the 4 pairs that mix most in those samples the mean factor was 1.6. Where two pairs' measurements differ by over 75%, it ordered them rightly 83% of the time. Through a layer of h-BN it was many orders of magnitude under the one measurement, whose transferred sheet may not have been in clean contact. We found no usable measurement for a conducting liner, a residue or a compound's join."], "members": [{"member": "Cu(111)", "note": "15:4 cells of Cu:RhSi, with their closest rows 6° apart and strains of up to 2.4%. In r²SCAN, PBEsol and LAK: a crystal has few channels. ", "r²SCAN": 15.0, "PBEsol": 14.5, "LAK": 15.2}, {"member": "Mo(110)", "note": "6:2 cells of Mo:RhSi, with their closest rows 13° apart and strains of up to 2.5%. In r²SCAN, PBEsol and LAK: a crystal has few channels. Other forms, in r²SCAN: 24.7 (0.03 J/m² higher).", "r²SCAN": 17.3, "PBEsol": 16.1, "LAK": 18.4}, {"member": "Ru(0001)", "note": "14:4 cells of Ru:RhSi, with their closest rows 9° apart and strains of up to 0.5%. In r²SCAN, PBEsol and LAK: a crystal's potential in the slab strays from its bulk's by over 0.15 eV somewhere, so the slab may be too short. In r²SCAN, PBEsol and LAK: a crystal has few channels. ", "r²SCAN": 23.5, "PBEsol": 22.3, "LAK": 24.3}], "agreement": {"margin": 0.02, "all methods": {"on_each_member's_sign": {"agree": 3, "disagree": 0}, "on_each_pair's_order": {"agree": 3, "disagree": 0}}, "PBEsol against r²SCAN": {"on_each_member's_sign": {"agree": 3, "disagree": 0}, "on_each_pair's_order": {"agree": 3, "disagree": 0}, "mean_difference": -0.967, "mean_absolute_difference_as_percent_of_the_mean_size": 5.2, "mean_absolute_difference_in_changes_between_members_as_percent_of_their_mean_size": 8.2}, "LAK against r²SCAN": {"on_each_member's_sign": {"agree": 3, "disagree": 0}, "on_each_pair's_order": {"agree": 3, "disagree": 0}, "mean_difference": 0.7, "mean_absolute_difference_as_percent_of_the_mean_size": 3.8, "mean_absolute_difference_in_changes_between_members_as_percent_of_their_mean_size": 10.6}}}, {"quantity": "the work of adhesion (the least, where several interfaces were parted), in J/m²", "methods_and_checks": ["Plane-wave DFT, at 0 K, with the other methods as single points. Works of adhesion missed our lab check, on 12 similar pairs, nearly all with Cu. Clean cells at 0 K differed from the measurements, most of which were made hot, by 99% of their size on average (10 too high)."], "members": [{"member": "Cu(111)", "note": "15:4 cells of Cu:RhSi, with their closest rows 6° apart and strains of up to 2.4%.", "r²SCAN": 2.25, "PBEsol": 2.47, "RPBE": 1.6}, {"member": "Mo(110)", "note": "6:2 cells of Mo:RhSi, with their closest rows 13° apart and strains of up to 2.5%.", "r²SCAN": 3.52, "PBEsol": 3.81, "RPBE": 2.95}, {"member": "Ru(0001)", "note": "14:4 cells of Ru:RhSi, with their closest rows 9° apart and strains of up to 0.5%.", "r²SCAN": 3.52, "PBEsol": 3.74, "RPBE": 2.88}], "agreement": {"margin": 0.05, "all methods": {"on_each_member's_sign": {"agree": 3, "disagree": 0}, "on_each_pair's_order": {"agree": 2, "disagree": 0, "too_close_to_tell": 1}}, "PBEsol against r²SCAN": {"on_each_member's_sign": {"agree": 3, "disagree": 0}, "on_each_pair's_order": {"agree": 2, "disagree": 0, "too_close_to_tell": 1}, "mean_difference": 0.243, "mean_absolute_difference_as_percent_of_the_mean_size": 7.9, "mean_absolute_difference_in_changes_between_members_as_percent_of_their_mean_size": 5.5}, "RPBE against r²SCAN": {"on_each_member's_sign": {"agree": 3, "disagree": 0}, "on_each_pair's_order": {"agree": 2, "disagree": 0, "too_close_to_tell": 1}, "mean_difference": -0.62, "mean_absolute_difference_as_percent_of_the_mean_size": 20.0, "mean_absolute_difference_in_changes_between_members_as_percent_of_their_mean_size": 6.3}}}]}